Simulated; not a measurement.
{"formula": "Y2MnGe4O12", "space_group": "Cmme", "property": "refractive index and optical absorption", "method": {"name": "r²SCAN+U by independent particles, moved to HSE06's gap, without excitons, local fields, phonons or spin–orbit coupling", "program": "dft", "known_error": "We have no test on magnets, and in our tests on 54 other crystals with direct gaps over 1.2 eV, it missed the refractive index measured below the gap by 3% on average."}, "notes": ["In a magnet one shift for all transitions is crude, and those within an ion's own shell, which colour many such crystals, are missing.", "The onsets share the error of HSE06's gap. In our tests on eight chalcogenides of divalent manganese, HSE06 missed the measured gap by 0.3 eV on average, and was about 1 eV too narrow in the one oxide.", "The remaining notes are on the crystal's structure and ground state.", "In our tests on oxides of divalent Mn or Ni, the gap in r²SCAN with a U was mostly too narrow, by up to 1.8 eV.", "r²SCAN+U can choose the wrong magnetic order, or give one to a crystal that really has none."], "caution": "The crystal's structure or ground state is in some doubt; see the notes after the results.", "structure": {"cell": {"a": 13.959, "b": 14.108, "c": 4.985}, "sites": [["Y", "4a", 0.25, 0, 0], ["Y", "4e", 0.25, 0.25, 0], ["Mn", "4c", 0, 0, 0], ["Ge", "16o", 0.1126, 0.1345, 0.4934], ["O", "8m", 0, 0.1323, 0.6619], ["O", "8n", 0.1242, 0.25, 0.3319], ["O", "16o", 0.1149, 0.0529, 0.2372], ["O", "16o", 0.1966, 0.1328, 0.7493]], "relaxed_in": "r²SCAN+U (U = 1.7 eV on Mn)", "starting_structure": "a calculated one from the Materials Project"}, "values": {"refractive_index_at_long_wavelengths": 1.81, "electronic_permittivity": 3.26, "refractive_index_at_589_nm": 1.83, "refractive_index_at_589_nm_by_polarisation": {"along a": 1.82, "along b": 1.84, "along c": 1.84}, "birefringence_at_long_wavelengths": 0.023, "birefringence_at_589_nm": 0.024, "abbe_number": 44, "onset_of_direct_absorption_at_1_per_μm_eV": 4.69, "onset_above_band_gap_eV": 1.32, "onset_of_direct_absorption_at_10_per_μm_eV": 5.91, "direct_absorption_at_589_nm_per_μm": 0, "efficiency_of_an_ideal_solar_cell_0.5_μm_thick_by_direct_absorption_percent": 0.1}, "ground_state": {"method": "r²SCAN+U", "program": "dft", "energy_above_hull_meV_per_atom": 6, "magnetic_order": "antiferromagnetic", "kind_of_order_is_decided_in_this_method": false}, "notes_on_the_results": {"notes": ["Every transition is moved up by 1.00 eV, which makes the least direct gap 3.40 eV, as in HSE06. The band gap in HSE06 is 3.37 eV, and without phonons nothing is absorbed between the two.", "The transition across r²SCAN+U's least direct gap, at Γ, is forbidden or nearly so: its Kane energy 2|p|²/m is under 0.01 eV. The first transition at that point whose mean Kane energy is 1 eV or more lies 1.75 eV higher.", "Direct absorption that is under 1 per μm, but can still matter in a thick piece, begins at the least direct gap of 3.40 eV.", "Some polarisation reaches 1 per μm at 4.30 eV, and at 4.97 eV all of them do, a spread of 0.67 eV. By axis, it is first reached at 4.30 eV along a, 4.97 eV along b and 4.90 eV along c. In between, the strongest absorption falls back to 1.5 per μm, at 4.97 eV.", "Up to 10 eV, the mean ε₂, smoothed by 0.1 eV, has a peak of 3.4 at 8.2 eV.", "The remaining notes are on the crystal's structure and ground state.", "The magnetic order is undecided, since the lowest states are too close to rank with confidence.", "The gap depends on the order: in r²SCAN+U and on the same k-points, another state, with a net moment of 5.0 μB per formula unit, has a gap that is 0.06 eV narrower."]}, "run_times": {"this_property": ["HSE06 single point with band energies (38 atoms, 24 k-points, bands at 3 k-points, spin-polarised): 80 s on 32 vCPUs (AMD EPYC).", "r²SCAN+U single point with independent-particle optics (38 atoms, 80 k-points, 20-point k-mesh for the optics, 303 bands, k·p interpolation between the k-points, spin-polarised): 1.7 min on 16 vCPUs (AMD EPYC).", "r²SCAN+U single point with independent-particle optics (38 atoms, 80 k-points, 1 k-point for the optics, 83 empty bands, spin-polarised): 89 s on 16 vCPUs (AMD EPYC).", "Together these used 94 vCPU-minutes."]}}